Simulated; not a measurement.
{"formula": "Ba2SrZn2", "space_group": "Cmmm", "property": "relaxed structure and formation energy", "method": {"name": "r²SCAN", "program": "dft", "known_error": "On alloys and other crystals with few anions or none in our tests, it missed measured formation enthalpies by 0.05 eV per atom and volumes by 1.5% on average. Its competing phases and elements may have used any of our builds. Put on one zero, their energies agreed within 0.13 meV per atom in nine of ten, but about one magnetic run in fifty ended in another state."}, "notes": ["The states at the Fermi level are averaged over about 0.1 eV."], "caution": "Some of these results are doubtful; see the notes after them.", "values": {"formation_energy_eV_per_atom": null, "cohesive_energy_eV_per_atom": 1.89, "band_gap_eV": 0.0, "states_at_fermi_level_per_eV_per_atom": 0.73, "unenhanced_sommerfeld_coefficient_mJ_per_K2_per_mol_of_atoms": 1.71, "density_g_per_cm3": 3.93, "volume_Å3_per_atom": 41.68, "magnetic_order": "antiferromagnetic", "kind_of_order_is_decided_in_this_method": false, "net_moment_μB_per_formula_unit": 0.0, "dimensions_of_bonding": 3, "is_polar": false, "nearest_neighbours_Å": {"Zn–Zn": 2.58, "Ba–Zn": 3.5, "Ba–Sr": 4.42}, "neighbours": {"Ba": "6 Zn at 3.50 Å and 4 Sr at 4.42 Å", "Sr": "8 Ba at 4.42 Å, 4 Sr (2 at 4.48 and 2 at 4.52 Å) and 2 Zn at 4.52 Å", "Zn": "2 Zn at 2.58 Å (122° apart) and 6 Ba at 3.50 Å"}, "energy_above_hull_meV_per_atom": null}, "structure": {"cell": {"a": 4.521, "b": 20.572, "c": 4.481}, "sites": [["Ba", "4i", 0, 0.1494, 0], ["Sr", "2c", 0.5, 0, 0.5], ["Zn", "4j", 0, 0.2803, 0.5]], "relaxed_in": "r²SCAN", "before_relaxation": {"source": "a calculated one from the Alexandria database", "space_group": "Cmmm", "cell": {"a": 4.973, "b": 17.723, "c": 4.536}, "sites": [["Ba", "4i", 0, 0.1476, 0], ["Sr", "2c", 0.5, 0, 0.5], ["Zn", "4j", 0, 0.2933, 0.5]]}}, "notes_on_the_results": {"notes": ["A learned potential took the first steps in at least one of the crystal's relaxations, and DFT finished the one that gave this structure. No distortion of lower symmetry was looked for, except any that an order of spins or orbitals brings, so the crystal may be unstable against one.", "The energy above the hull has no value, since the competing phases weren't searched for spins that no one atom holds, which could lower them too. Nor were the elements, so the formation energy, which such spins could change by much of its size, has no value either.", "The crystal's relaxation moved far from the starting structure.", "The magnetic order is undecided, since the lowest states are too close to rank with confidence. The spin density's absolute value adds up to 0.93 μB per formula unit, and the moments within atomic spheres, without their signs, to 0.03. Before it's relaxed, this state lies 8.8 meV per atom below the one without spin. Another pattern of the spins is too close in energy to rank, so the pattern is in doubt, and with it the bands near the Fermi level. DFT often gives a metal weak moments that the real one lacks, so this one's may not be real."]}, "run_times": {"relaxation_and_ground_state": ["The learned potential PET-MAD, first guess at the structure, which DFT may not use (5 atoms): 15 s on 4 vCPUs (AMD EPYC).", "r²SCAN single point, 5 runs (5 atoms): from 14 s (168 k-points, light settings) to 26 s (168 k-points, spin-polarised, light settings) on 4 vCPUs (Intel Xeon), summing to 1.7 min.", "r²SCAN relaxation, 5 runs (5 atoms): from 14 s (80 k-points, 4 steps) to 77 s (196 k-points, 16 steps) on 4 vCPUs (Intel Xeon), summing to 4.0 min.", "r²SCAN relaxation (5 atoms, 432 k-points, 7 steps): 9 s on 16 vCPUs (AMD EPYC).", "r²SCAN single point, 16 runs: from 5 s (5 atoms, 96 k-points, light settings) to 3.9 min (10 atoms, 240 k-points, spin-polarised) on 4 vCPUs (Intel Xeon), summing to 15 min.", "r²SCAN relaxation (10 atoms, 240 k-points, spin-polarised, 6 steps): 5.0 min on 4 vCPUs (Intel Xeon).", "r²SCAN single point with band energies (10 atoms, 240 k-points, bands at 142 k-points, spin-polarised): 2.3 min on 4 vCPUs (Intel Xeon).", "Together these used 1.9 vCPU-hours."]}}